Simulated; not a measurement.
{"formula": "YTaCo2Sb2", "space_group": "Pmn2_1", "property": "electric field gradients and quadrupole couplings", "method": {"name": "r²SCAN", "program": "dft", "known_error": "In our tests on 74 crystals, 83 quadrupole couplings of various elements lay typically 10% from the measured ones, and within 25% four times in five, though small ones can be far off."}, "notes": ["The gradients are for atoms at rest. Vzz is the tensor's principal value of largest size. A coupling is the size of eQVzz/h, for the isotope's tabulated quadrupole moment Q (Stone, IAEA, INDC(NDS)-0833, 2021). A site's number counts its element's sites in the structure's order.", "Spin–orbit coupling is left out, which can move the gradients at and beside Ta and Sb. In our tests it moved some heavy elements' by next to nothing, and Bi's in Bi₂Se₃ by over half.", "The remaining notes are on the crystal's structure and ground state.", "r²SCAN puts the magnetic metals Cr, Fe and Co too low in energy beside many of their compounds, so one that has been made can seem unstable, most of all where that element is among its competing phases."], "caution": "The crystal's structure or ground state is in some doubt; see the notes after the results.", "values": {"sites": {"Y": {"Vzz_1e21_V_per_m2": -2.52, "asymmetry": 0.07}, "Ta": {"Vzz_1e21_V_per_m2": 3.8, "asymmetry": 0.37, "isotope": "181Ta", "quadrupole_coupling_size_MHz": 292, "highest_NQR_line_MHz": 61.6}, "Co1": {"Vzz_1e21_V_per_m2": -2.94, "asymmetry": 0.2, "isotope": "59Co", "quadrupole_coupling_size_MHz": 29.8, "highest_NQR_line_MHz": 6.37}, "Co2": {"Vzz_1e21_V_per_m2": 7.14, "asymmetry": 0.27, "isotope": "59Co", "quadrupole_coupling_size_MHz": 72.5, "highest_NQR_line_MHz": 15.4}, "Sb1": {"Vzz_1e21_V_per_m2": 7.05, "asymmetry": 0.68, "Vzz_axis": "at 80° to its shortest bond (to Co)", "isotope": "121Sb", "quadrupole_coupling_size_MHz": 92.6, "highest_NQR_line_MHz": 25.8}, "Sb2": {"Vzz_1e21_V_per_m2": -5.69, "asymmetry": 0.65, "Vzz_axis": "along b", "isotope": "121Sb", "quadrupole_coupling_size_MHz": 74.7, "highest_NQR_line_MHz": 20.9}}}, "structure": {"cell": {"a": 4.288, "b": 8.696, "c": 6.112}, "sites": [["Y", "2a", 0, 0.121, 0], ["Ta", "2a", 0, 0.6199, 0.0133], ["Co", "2a", 0, 0.3911, 0.2719], ["Co", "2a", 0, 0.8445, 0.2309], ["Sb", "2a", 0, 0.1381, 0.4995], ["Sb", "2a", 0, 0.6217, 0.5173]], "relaxed_in": "r²SCAN", "starting_structure": "a calculated one from the Open Quantum Materials Database"}, "ground_state": {"method": "r²SCAN", "program": "dft", "energy_above_hull_meV_per_atom": 86, "magnetic_order": "none"}, "notes_on_the_results": {"notes": ["By Löwdin's projections, Sb1's p orbital along the axis of Vzz holds 1.24 electrons, and the two across it 1.26 each on average; Sb2's p orbital along the axis of Vzz holds 1.25 electrons, and the two across it 1.23 each on average. These counts move charge from anions to cations, so they compare only between sites with like neighbours, and to about 0.03 electron. In our tests an imbalance of under 0.2 electron followed the gradient poorly.", "The remaining notes are on the crystal's structure and ground state.", "Without spin–orbit coupling, a narrow gap in r²SCAN of a compound of Sb, Te, Hg or Tl can be too wide as well as too narrow."]}, "run_times": {"this_property": ["r²SCAN single point with electric field gradients (12 atoms, 180 k-points): 44 s on 4 vCPUs (AMD EPYC).", "r²SCAN single point (12 atoms, 180 k-points): 49 s on 4 vCPUs (AMD EPYC).", "Together these used 6.2 vCPU-minutes."]}}